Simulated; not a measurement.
{"series": "Loss of Cl from HfClₙ(NH2)₄₋ₙ as a radical, in the gas", "what_changes": "the number of Cl ligands, n", "about": "These values are gathered from the members' own records, and the series may have further members that aren't given here. A pair of members is compared in the methods that have both. The methods disagree on it if two put it in opposite orders, each by more than any stated margin, and it's otherwise too close to tell if one is within that margin. Signs are counted likewise. A percentage is null where the mean size is within the margin. Agreement between methods doesn't show that they're right.", "quantities": [{"quantity": "the reaction's enthalpy at 298 K, in kJ/mol", "methods_and_checks": ["Single points, in Gaussian bases, on PBE0-D3(BJ) structures, with shared vibrational and spin–orbit terms. CCSD(T) is in a triple-zeta basis, with MP2's correction to quadruple zeta. A member may never have been made. The check that follows covers only the members that are marked as within it. On 30 measured transition metals' bond enthalpies (nearly all to F, Cl or methyl, and none of them to Zr or Hf), ωB97M-V is off by a mean of 18 kJ/mol (4.8%), and passes the marks that were set beforehand."], "members": [{"member": "HfCl(NH2)3", "ωB97M-V": 535.0, "PBE0-D3(BJ)": 522.8, "r²SCAN-D4": 527.1, "ωB97M(2)": 530.8, "CCSD(T)": 527.3}, {"member": "HfCl2(NH2)2", "ωB97M-V": 520.7, "PBE0-D3(BJ)": 511.7, "r²SCAN-D4": 515.9, "ωB97M(2)": 517.3, "CCSD(T)": 515.0}, {"member": "HfCl3(NH2)", "ωB97M-V": 508.6, "PBE0-D3(BJ)": 502.3, "r²SCAN-D4": 506.8, "ωB97M(2)": 506.0, "CCSD(T)": 504.6}, {"member": "HfCl4", "ωB97M-V": 503.4, "PBE0-D3(BJ)": 499.5, "r²SCAN-D4": 505.4, "ωB97M(2)": 502.4, "CCSD(T)": 501.2}], "agreement": {"margin": 4.0, "all methods": {"on_each_member's_sign": {"agree": 4, "disagree": 0}, "on_each_pair's_order": {"agree": 5, "disagree": 0, "too_close_to_tell": 1}}, "PBE0-D3(BJ) against ωB97M-V": {"on_each_member's_sign": {"agree": 4, "disagree": 0}, "on_each_pair's_order": {"agree": 5, "disagree": 0, "too_close_to_tell": 1}, "mean_difference": -7.85, "mean_absolute_difference_as_percent_of_the_mean_size": 1.5, "mean_absolute_difference_in_changes_between_members_as_percent_of_their_mean_size": 25.8}, "r²SCAN-D4 against ωB97M-V": {"on_each_member's_sign": {"agree": 4, "disagree": 0}, "on_each_pair's_order": {"agree": 5, "disagree": 0, "too_close_to_tell": 1}, "mean_difference": -3.13, "mean_absolute_difference_as_percent_of_the_mean_size": 0.8, "mean_absolute_difference_in_changes_between_members_as_percent_of_their_mean_size": 30.6}, "ωB97M(2) against ωB97M-V": {"on_each_member's_sign": {"agree": 4, "disagree": 0}, "on_each_pair's_order": {"agree": 5, "disagree": 0, "too_close_to_tell": 1}, "mean_difference": -2.8, "mean_absolute_difference_as_percent_of_the_mean_size": 0.5, "mean_absolute_difference_in_changes_between_members_as_percent_of_their_mean_size": 9.7}, "CCSD(T) against ωB97M-V": {"on_each_member's_sign": {"agree": 4, "disagree": 0}, "on_each_pair's_order": {"agree": 5, "disagree": 0, "too_close_to_tell": 1}, "mean_difference": -4.9, "mean_absolute_difference_as_percent_of_the_mean_size": 0.9, "mean_absolute_difference_in_changes_between_members_as_percent_of_their_mean_size": 17.0}}}, {"quantity": "the length of the bond that breaks, in Å", "methods_and_checks": ["Relaxed in PBE0-D3(BJ), in the DFT code. On 33 measured gas-phase bond lengths, PBE0-D3(BJ) is off by a mean of 0.009 Å (0.5%), and passes the marks that were set beforehand."], "members": [{"member": "HfCl(NH2)3", "PBE0-D3(BJ)": 2.369}, {"member": "HfCl2(NH2)2", "PBE0-D3(BJ)": 2.344}, {"member": "HfCl3(NH2)", "PBE0-D3(BJ)": 2.327}, {"member": "HfCl4", "PBE0-D3(BJ)": 2.302}]}]}